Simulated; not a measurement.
{"subject": "Segregation of As in place of Si to the metastable form of the coincidence interface of tetragonal MoSi2(110) with O-terminated α-quartz SiO2(0001)", "series": ["Guests in place of Si at the metastable form of the coincidence interface of tetragonal MoSi2(110) with O-terminated α-quartz SiO2(0001), in which the guest changes", "As in place of Si at the interfaces of MoSi2 (C11b), in which the other material or the faces that meet changes"], "method": "Plane-wave PAW r²SCAN, at a cutoff of 540 eV, with no spin–orbit coupling, zero-point energy or entropy. The periodic cell has 260 sites and one guest for every 1.59 nm² of the interface, 13.6 Å from its images. Its size is fixed, and its second interface, whose atoms are held, is 11.6 Å away across the MoSi2. The learned potential PET-MAD proposed forms at the interface from 94 starts. r²SCAN relaxed 7 of those forms, mostly the likeliest to be lowest. The perfect crystal, in a cell of 81 sites, was searched likewise. Throughout, the perfect crystal included, the guest replaces one Si atom. It may prefer another sort of site, which isn't compared here. A guest beside a vacancy wasn't tried, and a large one may lie lower there. Nor was it tried on the sites of the SiO2 or inside that, where it may lie lower. Relaxations ran to 0.015 eV/Å, looser than the program's default, on 2 k-points with a Gaussian smearing of 0.25 eV. Each energy is a single point on 16 k-points, at a smearing of 0.15 eV, with a search for lower electronic states, extrapolated to no smearing. In those the program solves a few k-points and interpolates to the rest, which isn't its default, and the search's trials take a coarser mesh. The other cells' meshes are about as dense. The other methods are such single points on r²SCAN's lowest structures, scaled to their own volume of MoSi2: PBEsol (510 eV, lengths × 0.9978) and RPBE (510 eV, lengths × 1.0101). Neighbours are an element's atoms up to 1.25 times as far as its nearest. A segregation energy is a form's energy less that of the guest's lowest form in the perfect crystal, so a negative one means that the interface binds it. The perfect crystal's lowest form was also relaxed in r²SCAN in a cell of 432 sites. That changes its lowest energy by -0.05 eV in r²SCAN, -0.05 eV in PBEsol and -0.05 eV in RPBE, and the segregation energies count from there. Whether the guest would dissolve or precipitate isn't tested.", "known_errors": "In our tests on 6 cases at interfaces, twice the area moved the lowest segregation energy by 0.04 eV on average (8% of the mean size, and at most 0.11 eV), and the change in the work of separation by 0.07 eV on average (8% of the mean size, and at most 0.18 eV). Harder searches on other potentials found a form over 0.05 eV lower, in the bulk or at the interface, in none of 20 random cases, and on the faces in 4 of 20. None of those tests had a compound wire or SiO2. In MoSi2 and WSi2 a defect's energy can converge slowly with the cell's size. So a weak binding's sign may differ at a lower coverage. ", "lab_check": "Too few measurements could be compared to pass or fail our segregation energies at interfaces. Against the only one, a loosely measured enthalpy at Al's interface with Al₂O₃, r²SCAN bound the guest too weakly, by 57% of the measured size.", "clean_interface": {"method": "r²SCAN", "surface_cells_of_wire_and_partner": [9, 7], "angle_between_their_shortest_lattice_vectors_deg": 19.0, "wire_strain_percent": 0, "partner_principal_strains_percent": [4.4, 4.0], "wire_thickness_A": 11.6, "partner_thickness_A": 11.4, "wire_atoms_in_a_full_layer": 27, "wire_atoms_added_at_the_interface": 6, "wires_outer_layers": [{"atoms": 6, "spacing_from_the_partners_first_layer_A": 0.78}, {"atoms": 27, "spacing_from_the_partners_first_layer_A": 2.94}], "pairs_across_the_interface": {"Mo-O": {"shortest_A": 1.95, "within_2.64_A": {"pairs_per_nm2": 1.3, "mean_A": 2.05}}, "Mo-Si": {"shortest_A": 3.42}, "Si-O": {"shortest_A": 1.62, "within_2.12_A": {"pairs_per_nm2": 7.5, "mean_A": 1.64}}, "Si-Si": {"shortest_A": 2.99}}, "work_of_separation_J_m2": 5.2, "parted_face": "The faces keep the interface's own arrangement or number of atoms, so they aren't both perfect.", "work_of_adhesion_against_a_perfect_face_J_m2": 4.78, "work_of_parting_one_layer_within_the_wire_J_m2": 3.61, "bonds_that_the_partners_bare_face_formed_A": {"O-O": [1.46, 1.46, 1.59, 1.61, 1.62]}, "partner": "Every layer of it has distorted, by 0.37 to 0.95 Å.", "found_by": "learned potentials' searches over translations and the number of the wire's formula units, with the lowest forms relaxed in r²SCAN. The orientation and termination were chosen, and the interface was kept sharp.", "antisites": "The clean interface already has Mo near a site of the crystal's Si (1.1 Å from the plane). Sites here are named by their atoms in the clean cell. So a guest or vacancy in such an atom's place is really on the other sublattice, and its binding includes that antisite's removal, while the other element in its place restores the crystal's order."}, "doubts": ["Some of these results are doubtful; see the notes after them."], "in_the_perfect_crystal": [{"form": "in place of Si", "r²SCAN": {"site_without_the_guest": {"neighbours": "9 Si at a mean 2.88 Å and 5 Mo at a mean 2.60 Å", "Voronoi_volume_A3": 13.4}, "guest_to_neighbours_A": {"Mo": [2.6, 2.6, 2.6, 2.6, 2.63], "Si": [2.64, 2.69, 2.69, 2.69, 2.69, 3.22, 3.22, 3.22, 3.22]}, "guest_Voronoi_volume_A3": 13.8, "largest_move_of_the_host_A": 0.06, "guest_Bader_charge_e": -0.54}}], "at_the_interface": [{"form": "in place of Si, 1.7 Å from the plane (the roomiest site)", "such_places_per_nm2": 0.63, "r²SCAN": {"site_without_the_guest": {"neighbours": "5 Mo at a mean 2.63 Å, 5 Si at a mean 2.87 Å and 2 O at a mean 3.62 Å", "Voronoi_volume_A3": 18.1}, "guest_to_neighbours_A": {"Mo": [2.52, 2.61, 2.67, 2.69, 2.93], "Si": [2.68, 2.94, 2.95, 3.34, 3.35], "O": [3.18, 3.76]}, "guest_Voronoi_volume_A3": 20.1, "largest_move_of_the_host_A": 0.23, "guest_Bader_charge_e": -0.61, "segregation_energy_eV": -0.98}}, {"form": "in place of Si, 1.7 Å from the plane", "such_places_per_nm2": 0.63, "r²SCAN": {"site_without_the_guest": {"neighbours": "4 Si at a mean 2.61 Å, 4 Mo at a mean 2.62 Å and 2 O at a mean 3.66 Å", "Voronoi_volume_A3": 16.7}, "guest_to_neighbours_A": {"Si": [2.56, 2.76, 2.8, 2.8], "Mo": [2.65, 2.66, 2.71, 2.72], "O": [3.15, 3.77]}, "guest_Voronoi_volume_A3": 18.1, "largest_move_of_the_host_A": 0.32, "guest_Bader_charge_e": -0.43, "segregation_energy_eV": -0.87}}, {"form": "in place of Si, 0.8 Å from the plane", "such_places_per_nm2": 0.63, "r²SCAN": {"site_without_the_guest": {"neighbours": "6 Si at a mean 2.79 Å and 4 Mo at a mean 2.62 Å", "Voronoi_volume_A3": 17.2}, "guest_off_that_site_A": 0.98, "guest_to_neighbours_A": {"Si": [2.45, 2.6, 3.02], "Mo": [2.58, 2.66], "O": [3.12, 3.27, 3.55, 3.65, 3.79]}, "guest_Voronoi_volume_A3": 20.3, "largest_move_of_the_host_A": 0.22, "guest_Bader_charge_e": -0.5, "segregation_energy_eV": -0.8}}, {"form": "in place of Si, 1.7 Å from the plane", "such_places_per_nm2": 0.63, "r²SCAN": {"site_without_the_guest": {"neighbours": "5 Mo at a mean 2.66 Å, 4 Si at a mean 2.75 Å and 2 O at a mean 3.60 Å", "Voronoi_volume_A3": 17.6}, "guest_to_neighbours_A": {"Mo": [2.59, 2.67, 2.69, 2.72, 2.91], "Si": [2.67, 2.8, 2.8, 3.25], "O": [3.29, 3.66]}, "guest_Voronoi_volume_A3": 19.3, "largest_move_of_the_host_A": 0.41, "guest_Bader_charge_e": -0.54, "segregation_energy_eV": -0.78}}, {"form": "in place of Si, 1.7 Å from the plane", "such_places_per_nm2": 0.63, "r²SCAN": {"site_without_the_guest": {"neighbours": "5 Si at a mean 2.71 Å, 4 Mo at a mean 2.63 Å and 2 O at a mean 3.64 Å", "Voronoi_volume_A3": 16.7}, "guest_to_neighbours_A": {"Si": [2.5, 2.81, 2.83, 2.89, 3.02], "Mo": [2.62, 2.63, 2.72, 2.78], "O": [3.14, 3.84]}, "guest_Voronoi_volume_A3": 18.3, "largest_move_of_the_host_A": 0.14, "guest_Bader_charge_e": -0.51, "segregation_energy_eV": -0.77}}, {"form": "in place of Si, 1.7 Å from the plane", "such_places_per_nm2": 0.63, "r²SCAN": {"site_without_the_guest": {"neighbours": "6 Si at a mean 2.72 Å, 4 Mo at a mean 2.60 Å and 3 O at a mean 3.55 Å", "Voronoi_volume_A3": 15.9}, "guest_off_that_site_A": 0.41, "guest_to_neighbours_A": {"Si": [2.45, 2.55, 2.8, 2.81, 2.91], "Mo": [2.6, 2.63, 2.84, 2.92], "O": [3.17, 3.35, 3.41]}, "guest_Voronoi_volume_A3": 17.6, "largest_move_of_the_host_A": 0.15, "guest_Bader_charge_e": -0.61, "segregation_energy_eV": -0.72}}, {"form": "in place of Si, 0.5 Å from the plane, towards the SiO2 (the tightest site)", "such_places_per_nm2": 0.63, "r²SCAN": {"site_without_the_guest": {"neighbours": "2 O at a mean 1.63 Å", "Voronoi_volume_A3": 14.1}, "guest_off_that_site_A": 0.46, "guest_to_neighbours_A": {"O": [1.83, 1.87]}, "guest_Voronoi_volume_A3": 16.6, "largest_move_of_the_host_A": 0.43, "guest_Bader_charge_e": 0.93, "segregation_energy_eV": 1.45}}], "lowest_form": {"segregation_energy_eV": {"r²SCAN": -0.98, "PBEsol": -0.84, "RPBE": -0.94}, "agreement": "The methods agree on the sign. In r²SCAN, PBEsol and RPBE the interface binds the guest. They span 0.14 eV, or 14% of the largest."}, "cohesion": {"method": "The cell is parted between its two materials by 13 Å of vacuum, with a dipole correction, and relaxed. The change in the work of separation is the guest's energy on the faces less that in its lowest form at the interface (Rice and Wang's measure), so a positive one strengthens it and a negative one embrittles it. This is ideal brittle parting, with no plasticity, and it matters only as far as the guest gathers there. r²SCAN relaxed 4 of the potential's forms on the faces. The two materials stay joined at the cell's second interface.", "lab_check": "This sort missed its lab check, of the sign of a guest's effect on adhesion. With the guest in the lowest form that counted on either face, r²SCAN (in some cases r²SCAN+rVV10) had the right sign in 12 of 13 cases where it lowers a measured adhesion, and in 6 of 11 where it raises one (3 of 11 before we found values on oxides' faces unsound, and stopped counting them). With the guest kept on the wire's face those were 9 of 13 and 9 of 11. Most of the measurements are loose, and a bare face can be far more reactive than a real one.", "doubts": ["The bare oxygen-rich face is far more reactive than a real one, and the lowest way of pairing its oxygens wasn't searched for.", "Some of these results are doubtful; see the notes after them."], "with_the_guest_on_the_face_of_the_wire": {"form": "in place of Si, 0.3 Å beneath the outermost plane of the face of MoSi2, though open to the vacuum", "r²SCAN": {"site_without_the_guest": {"neighbours": "2 Si at a mean 2.33 Å and 2 Mo at a mean 2.84 Å"}, "guest_to_neighbours_A": {"Si": [2.34, 2.34], "Mo": [2.91, 2.97]}, "largest_move_of_the_host_A": 0.07, "guest_Bader_charge_e": -0.8, "change_in_work_function_eV": -0.04, "segregation_energy_eV": -2.42}, "change_in_work_of_separation_eV_per_guest": {"r²SCAN": -1.44, "PBEsol": -1.35, "RPBE": -1.32}, "at_this_coverage": {"r²SCAN": {"J_m2": -0.14, "percent_of_the_clean_work": -2.8}}, "agreement": "The methods agree on the sign. In r²SCAN, PBEsol and RPBE it lowers the work of this parting, which may not be the easiest. They span 0.12 eV, or 8% of the largest."}, "with_the_guest_on_the_face_of_the_other_material": "No value is given. That parting may be the easier one.", "notes_on_the_results": {"doubts": ["In r²SCAN, PBEsol and RPBE, on the faces, the cell without the guest is magnetic, and the guest can change its moments.", "The clean MoSi2 parts more easily within itself, so this isn't where the joint would break, and its own atoms may also gain by staying on the other face.", "So its faces are metastable, and the value of a guest that disturbs them is unsure by up to about 1.0 eV."]}}, "structure": {"about": "The lowest form at the interface, relaxed in r²SCAN, in Å, from the guest outwards. The interface is normal to z.", "cell": [[13.552, 0.0, 0.0], [6.744, 11.755, 0.0], [-0.349, -0.021, 22.942]], "atoms": "As 0.00 0.00 0.00; Mo 2.06 -1.41 -0.34; Mo -0.22 2.60 -0.13; Mo 0.88 0.58 -2.46; Si -0.25 -2.65 -0.32; Mo 2.27 1.20 0.80; Mo -2.57 -1.38 -0.26; Si -2.64 1.28 -0.18; Si -1.36 -0.72 -2.52; O -0.16 2.50 1.97; Si 0.91 -2.04 -2.49; Si -1.34 1.89 -2.42; O 2.63 0.65 2.61; Si -3.23 -0.73 1.94; Si 3.13 -0.74 -2.49; Si 0.88 3.16 -2.41; O -2.32 -1.06 3.26; Si 4.25 -0.13 -0.30; Si 2.09 3.79 -0.20; Mo -1.39 -3.34 -2.44; Si 3.13 1.87 -2.44; Mo -3.62 0.57 -2.48; Si 2.10 -3.98 -0.21; O -1.22 -3.45 2.67; Si -2.48 3.81 -0.22; Si -0.70 3.21 3.29; Mo -2.48 -3.92 0.43; Si -0.21 -0.07 -4.75; Si -1.56 -2.36 3.87; Si -0.03 -4.40 1.96; Si -3.63 -2.04 -2.47; Si -4.83 -0.06 -0.32; O -0.22 -1.87 4.58; Si 3.43 -0.37 3.59; Mo 4.35 2.48 -0.17; O -1.82 2.30 4.10; Si 4.25 -2.77 -0.24; Si -0.22 5.15 -0.26; O 2.36 -1.25 4.44; Mo -0.24 -5.24 -0.27; O -4.59 -0.06 2.56; Mo 3.16 -3.38 -2.51; Si 2.01 1.23 -4.74; Mo -1.37 4.48 -2.47; O 1.25 -4.23 2.96; Mo 2.03 -1.39 -4.72; Si 0.91 -4.66 -2.48; Mo -0.23 2.53 -4.74; O 4.44 -1.35 2.76; Si -3.64 3.18 -2.48; Mo -4.80 2.54 -0.36; Si -0.24 -2.70 -4.76; Si -2.49 1.23 -4.73; Mo -2.49 -1.39 -4.72; Si -4.81 -2.69 -0.24; O 0.54 3.53 4.30; O -1.42 4.64 2.90; Si 1.09 -1.44 5.43; Mo 5.39 0.58 -2.51; Mo 3.14 4.47 -2.48; O 0.80 -0.06 6.22; Si 5.41 -2.06 -2.49; O -2.61 -3.09 4.85; Si -2.45 5.49 1.96; Si -3.14 2.18 5.04; Si -3.59 -4.64 -2.48; Si 0.89 5.79 -2.52; O 4.40 0.44 4.61; Si 4.29 -0.07 -4.76; O -4.49 2.00 4.14; Si 2.01 3.84 -4.76; Si -5.89 -0.75 -2.54; Si 5.63 2.59 1.91; Si 2.05 -4.00 -4.75; Si -5.51 1.01 3.39; Si -2.48 3.84 -4.77; Si 6.55 1.13 -0.32; Si -2.47 -3.99 -4.78; Si 5.40 3.17 -2.47; Si -4.74 -0.08 -4.78; Si 4.30 5.18 -0.30; Si 1.71 3.71 5.40; Si 2.25 -5.22 3.78; O -3.04 0.91 6.06; Mo 4.27 2.52 -4.77; O 3.20 3.86 4.75; Si 4.29 -2.72 -4.73; Si -0.27 5.12 -4.78; O 1.80 2.41 6.35; Mo 0.90 0.55 -6.97; Mo -4.66 -5.28 -0.28; O 3.45 -4.34 4.42; Mo -0.23 -5.31 -4.71; O 5.28 3.52 3.19; Si -1.40 -0.77 -6.96; O 1.38 -2.64 6.49; Mo -4.76 2.53 -4.73; Mo -7.07 -1.42 -0.31; Mo -5.88 -3.36 -2.51; Si -4.74 -2.70 -4.74; O 3.61 5.59 2.87; Si -4.37 -5.49 2.06; Si 1.25 1.15 7.20; Si -1.35 1.88 -7.05; Si 0.87 -2.05 -7.08; Si 4.34 4.61 3.93; Si -4.02 -2.93 5.63; O -5.29 -2.86 4.63; Si 3.14 -0.85 -6.90; O -3.34 3.55 5.87; O 7.04 1.85 2.40; Si 6.60 3.92 -0.20; O -4.03 -1.55 6.45; O -6.49 0.18 4.38; Si 0.88 3.17 -7.11; Mo -1.35 -3.35 -6.95; Mo -3.64 0.56 -6.95; Si 3.12 1.98 -7.04; Si 5.82 0.43 5.40; Si -3.46 -0.21 7.16; Si -6.95 -4.03 -0.24; O -5.42 -5.03 3.21; O 1.41 5.07 6.23; O -0.23 -4.77 6.62; Si 6.52 1.22 -4.78; Si -7.76 -1.77 1.94; Si -3.60 -2.06 -7.07; O -0.04 1.67 8.03; Si 4.25 5.14 -4.78; O -7.13 -2.95 2.84; O -2.12 -0.63 7.97; Si 7.67 1.89 -2.51; Si 5.39 5.81 -2.51; Mo 3.17 -3.35 -6.95; Si -6.31 -3.86 3.87; Si 0.59 -3.66 7.48; Si 0.86 -4.66 -6.95; Mo -1.37 4.50 -7.02; O 4.70 -3.11 6.34; Si -3.62 3.15 -7.04; Mo -4.74 -5.31 -4.74; O 2.43 0.60 8.18; Mo -7.02 -1.37 -4.75; O -1.42 3.92 7.59; O 5.99 1.88 6.05; Si -2.76 4.57 6.97; O -0.51 -2.80 8.32; O 5.87 -0.74 6.51; O -4.21 -4.24 6.53; Mo 3.14 4.51 -7.00; Si 6.52 3.84 -4.74; Mo 5.42 0.56 -7.08; Si -0.38 -0.07 -9.05; O 5.35 5.53 4.80; Si 5.43 -2.05 -7.08; Si 0.89 5.80 -7.02; Si -3.61 -4.63 -7.05; Si -5.90 -0.76 -7.02; Mo 7.64 4.50 -2.50; Si -0.67 3.01 8.70; Si 5.29 -2.01 7.34; Si -1.44 -1.66 9.02; O 4.04 -1.54 8.22; O -4.65 0.34 8.11; Si -6.99 -4.00 -4.77; Si 5.38 3.20 -7.07; Mo -0.26 2.53 -9.22; Mo 2.01 -1.50 -9.24; Si 3.63 0.29 -8.86; Mo -2.53 -1.41 -9.19; O 1.69 -4.44 8.39; Si 3.21 -0.48 9.11; Mo -5.88 -3.34 -6.95; Si -8.13 -4.67 -2.49; O 4.76 3.39 7.80; Si -2.53 1.15 -9.52; O -7.40 -4.60 4.79; Si 6.21 3.00 7.20; Si -0.32 -2.66 -9.63; O -0.46 -0.80 10.00; Si 2.01 -4.01 -9.00; O 0.54 3.87 9.33; Si 8.75 5.13 -0.24; O -3.93 4.89 8.04; O 2.12 -1.35 9.95; Si -4.72 -0.04 -9.12; O -1.80 2.63 9.78; Si -4.78 -5.56 7.26; O 3.22 5.59 8.06; O 6.87 4.33 6.58; O -2.64 -2.34 9.84; Si 6.69 5.66 5.71; Si -2.55 3.73 -9.47; Mo 4.23 2.59 -9.26; Si 7.67 1.90 -7.00; Si 2.01 3.99 -9.59; Mo -4.76 2.51 -9.14; Si 5.42 5.82 -7.05; Mo -9.22 -5.35 -0.27; Mo -0.15 -5.26 -9.29; Si 1.83 1.60 -10.40; Si -5.49 1.31 9.11; Si 4.14 4.50 8.81; Si 4.24 -2.69 -9.51; Si -0.24 5.15 -9.44; Si -2.47 -4.11 -9.68; Si -4.75 -2.61 -9.49; O 4.29 0.27 10.05; O 3.19 3.71 9.83; Si 0.83 -1.15 10.89; O 1.64 -0.05 -10.89; Si 2.33 -5.77 9.09; O 8.06 5.80 4.86; O -4.41 2.07 10.03; Si 1.71 3.59 10.43; O -7.07 -2.63 8.24; Si 8.77 5.13 -4.76; O 1.52 2.07 10.95; O 7.23 2.42 8.29; Mo 7.66 4.50 -6.95; O 0.80 -2.37 -11.04; Si -8.86 -4.46 5.47; Si 4.29 5.15 -9.18; O -6.03 -5.09 8.18; Si -3.03 2.38 10.79; Si 6.56 1.38 -9.30; O 9.70 5.42 2.84; O -2.25 1.15 -11.20; O -5.05 -3.36 9.83; Mo -4.77 -5.24 -9.15; Mo -9.25 -5.32 -4.73; Si -8.16 -4.67 -7.03; Mo -6.98 -1.45 -9.33; Si 9.92 5.78 -2.48; Si -3.78 -3.02 10.76; Si -6.42 -3.83 9.13; O -3.96 -1.99 -11.01; O -6.57 0.50 10.00; Si -6.90 -3.95 -9.10; O -2.95 3.66 -11.15; O 5.37 5.27 9.50; O 1.91 4.60 -11.23; Si 5.67 0.21 10.91; O 4.32 -3.80 -10.92; O -1.21 5.73 -10.88; Si 6.59 3.88 -9.71; O 5.80 1.34 -10.84; O -0.05 -5.24 -11.29; O -2.81 -4.25 -11.37; O -9.08 -5.77 6.34; O 6.23 -1.17 -11.26; O -7.52 -4.28 10.23; Si 9.94 5.79 -6.99; Si 6.49 5.24 10.68; Si 8.82 5.05 -9.11; O 6.67 3.89 -11.40; O 7.96 5.27 9.98; Mo -9.30 -5.28 -9.23; Si -8.80 -4.87 11.00; O -9.91 -5.34 9.96"}, "notes_on_the_results": {"doubts": ["The clean interface is only metastable. ", "In r²SCAN, at the interface, the final single point has forces of up to 0.32 eV/Å, so the form may lie somewhat lower.", "In r²SCAN, at the interface, the cell without the guest is magnetic, which may be an artefact."]}, "run_times": ["relaxations with the learned potential PET-MAD, which propose the guest's sites, 3 runs (81 to 260 atoms): 72 to 1,280 s each on 16 vCPUs (AMD EPYC, Intel Xeon).", "r²SCAN relaxation, 3 runs (81 atoms): 50 to 152 s each on 8 vCPUs (AMD EPYC, Intel Xeon).", "r²SCAN single point, with a search for lower electronic states, in the DFT code, 4 runs (81 atoms): 231 to 473 s each on 8 vCPUs (AMD EPYC, Intel Xeon).", "PBEsol stresses of the perfect crystal, for its lattice, in the DFT code (3 atoms): 20 s on 16 vCPUs (AMD EPYC).", "PBEsol single point, with a search for lower electronic states, in the DFT code, 4 runs (81 atoms): 78 to 226 s each on 8 vCPUs (AMD EPYC, Intel Xeon).", "RPBE stresses of the perfect crystal, for its lattice, in the DFT code (3 atoms): 19 s on 16 vCPUs (AMD EPYC).", "RPBE single point, with a search for lower electronic states, in the DFT code, 4 runs (81 atoms): 99 to 313 s each on 8 vCPUs (AMD EPYC, Intel Xeon).", "r²SCAN relaxation, 10 runs (260 atoms): 273 to 1,407 s each on 16 vCPUs (AMD EPYC, Intel Xeon).", "r²SCAN single point, with a search for lower electronic states, in the DFT code, 2 runs (260 atoms): 102 to 262 s each on one H200.", "r²SCAN single point, with a search for lower electronic states, in the DFT code, in which at least one calculation stopped for want of memory, 4 runs: 487 to 1,075 s each on 32 vCPUs (AMD EPYC 9755).", "r²SCAN single point, with a search for lower electronic states, in the DFT code, 9 runs (260 to 432 atoms): 55 to 307 s each on one H100.", "r²SCAN single point, with a search for lower electronic states, in the DFT code, 3 runs (260 atoms): 968 to 2,278 s each on 32 vCPUs (AMD EPYC, AMD EPYC 9755, Intel Xeon).", "PBEsol single point, with a search for lower electronic states, in the DFT code, 5 runs (260 to 432 atoms): 24 to 135 s each on one H100.", "PBEsol single point, with a search for lower electronic states, in the DFT code, 2 runs (260 atoms): 39 to 122 s each on one H200.", "RPBE single point, with a search for lower electronic states, in the DFT code, 5 runs (260 to 432 atoms): 21 to 183 s each on one H100.", "RPBE single point, with a search for lower electronic states, in the DFT code, 2 runs (260 atoms): 56 to 138 s each on one H200.", "r²SCAN relaxation, 6 runs (260 to 432 atoms): 19 to 51 s each on one H100.", "rev-vdW-DF2 stresses of the perfect crystal, for its lattice, in the DFT code (3 atoms): 36 s on 16 vCPUs (Intel Xeon).", "rev-vdW-DF2 single point, with a search for lower electronic states, in the DFT code, 2 runs (81 atoms): 112 to 127 s each on 8 vCPUs (AMD EPYC).", "rev-vdW-DF2 single point, with a search for lower electronic states, in the DFT code, 2 runs (432 atoms): 22 to 34 s each on one H100."]}